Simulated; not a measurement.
{"formula": "La3BiSn4O14", "space_group": "R-3m", "property": "refractive index and optical absorption", "method": {"name": "r²SCAN by independent particles, moved to HSE06's gap, without excitons, local fields, phonons or spin–orbit coupling", "program": "dft", "known_error": "In our tests on 54 crystals with direct gaps over 1.2 eV, it missed the refractive index measured below the gap by 3% on average, while Abbe numbers were about a quarter too high, and absorption near the edge was often only half the measured."}, "notes": ["If p, d or f levels of Bi form a band edge, spin–orbit coupling mixes them, which can brighten a weak or forbidden transition, though not one that parity forbids. r²SCAN misplaces the f levels of La, so the transitions from or to them are unreliable."], "caution": "Some of these results are doubtful; see the notes after them.", "values": {"refractive_index_at_long_wavelengths": 2.05, "electronic_permittivity": 4.19, "refractive_index_at_589_nm": 2.09, "refractive_index_at_589_nm_by_polarisation": {"across c": 2.1, "along c": 2.08}, "birefringence_at_long_wavelengths": 0.021, "birefringence_at_589_nm": 0.025, "abbe_number": 32, "onset_of_direct_absorption_at_1_per_μm_eV": 5.23, "onset_above_band_gap_eV": 0.68, "onset_of_direct_absorption_at_10_per_μm_eV": 5.36, "direct_absorption_at_589_nm_per_μm": 0, "efficiency_of_an_ideal_solar_cell_0.5_μm_thick_by_direct_absorption_percent": 0.0}, "structure": {"cell": {"a": 7.58, "c": 18.472}, "sites": [["La", "9d", 0.5, 0, 0.5], ["Bi", "3a", 0, 0, 0], ["Sn", "3b", 0, 0, 0.5], ["Sn", "9e", 0.5, 0, 0], ["O", "6c", 0, 0, 0.1237], ["O", "18h", 0.1369, 0.8631, 0.4435], ["O", "18h", 0.1366, 0.8634, 0.6931]], "relaxed_in": "r²SCAN", "starting_structure": "a guess, made by putting other elements into another crystal's structure, and relaxing or resizing it with learned potentials"}, "ground_state": {"method": "r²SCAN", "program": "dft", "energy_above_hull_meV_per_atom": 2, "magnetic_order": "none"}, "notes_on_the_results": {"notes": ["Every transition is moved up by 0.90 eV, which makes the least direct gap 4.70 eV, as in HSE06. The band gap in HSE06 is 4.54 eV, and without phonons nothing is absorbed between the two.", "The transition across r²SCAN's least direct gap, at Γ, is forbidden or nearly so: its Kane energy 2|p|²/m is under 0.01 eV. The first transition at that point whose mean Kane energy is 1 eV or more lies 0.54 eV higher.", "Direct absorption that is under 1 per μm, but can still matter in a thick piece, begins at the least direct gap of 4.70 eV.", "The polarisations' onsets lie close together: their spread, from where one reaches 1 per μm to where all do, is 0.03 eV.", "Up to 12 eV, the mean ε₂, smoothed, has peaks of 3.8 at 5.5 eV, 4.1 at 6.0 eV and 5.5 at 8.3 eV.", "Spin–orbit coupling, which is left out, narrows the least direct gap by 0.19 eV, and may move the onsets by as much.", "The onsets share the error of HSE06's gap. In our tests on crystals other than halides to which it gave 4 to 6 eV, HSE06 missed 14 measured band gaps by 0.4 eV on average, nearly always too narrow, and 28 edges of absorption by as much, either way.", "The remaining notes are on the crystal's structure and ground state.", "Without spin–orbit coupling, a wide gap in r²SCAN of an oxide of Bi is typically within about 10% of the measured edge of absorption."]}, "run_times": {"this_property": ["HSE06 single point with band energies (22 atoms, 16 k-points, bands at 3 k-points): 22 s on 16 vCPUs (AMD EPYC).", "r²SCAN single point with independent-particle optics, 2 runs (22 atoms, 4×4×4 k-mesh): 28 s (1 k-point for the optics, 75 empty bands) and 12 min (102 empty bands) on 4 vCPUs (AMD EPYC).", "Together these used 56 vCPU-minutes."]}}